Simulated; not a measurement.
{"step": "CHC* → CH* + C*", "covered_by": "N*, 16 in the cell, or 13.8 a nm²", "face": "Al₃Sc(111)", "about": "Part of a network of reactions for the thermal atomic layer deposition of Al3Sc on itself. The slab was cut from the crystal at rev-vdW-DF2's lattice (a = 4.094 Å), and is 7.3 Å thick, with its lowest 50% of atoms held and Al and Sc outermost. In rev-vdW-DF2 it had the lowest surface energy of 9 endings of 5 low-index faces that aren't polar, each in its smallest cell, at chemical potentials midway between those of the film's equilibria with its two neighbouring solids. In rev-vdW-DF2's tests of this slab with Cl, CO and an adatom, a finer k-mesh than the energies' moved an energy of adsorption by up to 0.03 eV (2.3%), a wider cell (where the site was the same) by 0.04 eV (2.8%), and more held layers by 0.11 eV (7.6%), where the percentages are of those energies' mean size.", "method": "Plane-wave PAW DFT in our DFT code. rev-vdW-DF2 made the structures and vibrations, from starts that learned potentials proposed, and r²SCAN+rVV10, optB88-vdW and RPBE are single points on those structures. optB88-vdW is close kin to rev-vdW-DF2, so their agreement shows little. RPBE has no dispersion, so it binds large fragments too weakly, to the slab and to each other. A star marks what is adsorbed. Energies are electronic, with no zero-point energy unless they say so. PET-MAD ran with D3 dispersion. The slab is Al48Sc16, with its lowest 32 atoms held, in a cell of 1.16 nm² by 22.5 Å, with a dipole correction. Its k-mesh is 2×2 shifted for structures and 3×3 shifted for energies, which are extrapolated from a Gaussian smearing of 0.2 eV. Each energy had a search for lower electronic states. rev-vdW-DF2's also tested for a magnet, and the other methods have spin only where it found one. In a bond or a structure the slab's atoms are marked (s) and the layer's (l), and z is from the slab's highest atom under the layer alone. Atoms count as bonded within 1.22 times the sum of their covalent radii plus 0.1 Å, and hollows of different stacking aren't told apart. Wavenumbers are with the slab held still, so by the reduced mass the stretch of a bond to one of its atoms is too low, by up to about half where that atom is much the lighter. The layer is held still too, so the stretch of a heavy atom's bond to one of its light atoms can be several times too low. The layer's copies are spectators, and whatever the equation names is added to them. Every structure has that same count, which stay whole on the slab but are arranged anew, and its energy is taken against the layer alone, as its own search arranged it, which needn't be the lowest way. What is added can squeeze the spectators into the rest of a small cell, which can cost more than on a wide face at this coverage. Only a metal atom that is added, bare or in a complex, may bond to spectators, and not if one of its ligands is their like. Any other bond to one counts as another species, and so as another step. Whether such a layer would form, or last at a process's temperature, isn't tested here. Each reactant and product is at its lowest found, in a cell of its own with the whole layer.", "the_layer_alone_in_rev-vdW-DF2": {"copies_by_their_bonds": {"N to 2 Al and 1 Sc": 8, "N to 3 Al and 2 Sc": 4, "N to 3 Al and 1 Sc": 4}, "copies_under_a_slab_atom": 8, "it_rebuilds_the_face": "It moves atoms of the slab by up to about 1.2 Å."}, "search": "The learned potential PET-MAD began 36 scans and 80 guesses with the bonds half made, tried tops in 144 further arrangements of the spectators, and refined the lowest. DFT tried 2 of its lowest paths, and a lower one may exist. Moves between sites, of the spectators too, are taken to be faster than the step.", "known_errors": ["Against 15 barriers of small molecules on Ru, Rh, Ir and NiAl, derived from measurements (three are those of functionals that match molecular beams, one of them RPBE), the mean absolute error was 0.41 eV (46% of the mean size) in rev-vdW-DF2, 0.50 (55%) in r²SCAN+rVV10, 0.35 (39%) in optB88-vdW and 0.16 (18%) in RPBE. On average rev-vdW-DF2 put the 7 from the gas 0.56 eV (77%) too low, the 5 splittings on the surface 0.29 eV (31%) too low and the 3 recombinations 0.28 eV (22%) too high. In rev-vdW-DF2, 29 differences between them of over 0.2 eV (0.87 on average) were 58% off, and 86% had the right sign. So rev-vdW-DF2 missed our pass mark (0.2 eV and 25%, with differences under 50% off and 85% right in sign). RPBE met it. Trends between faces are barely tested. No measured case had a halogen, a precursor or a large ligand, or was on Mo or a silicide.", "That check is of clean faces. Among spectators only two values were checked, water's binding among O on Ru and CO's barrier to burning among O on Rh (with 0.44 of a layer, against the measured 0.5), and the mean absolute error was 0.18 eV (20% of the mean size) in rev-vdW-DF2, 0.33 (37%) in r²SCAN+rVV10, 0.18 (21%) in optB88-vdW and 0.27 (30%) in RPBE. These are too few for a pass.", "A lower arrangement may exist. A fragment that is no step's reactant has seldom had such a start.", "Of 161 random states and tops on covered faces, a search twice as long from another seed found one lower by over 0.1 eV for 29 (18%), by 1.12 eV at most, and only a higher one for 25. It found one for 1 of the 2 that had none.", "In 14 random cases with no spin in the narrower cells, VASP's r²SCAN+rVV10 gave the saddles' heights over their two ends within 0.008 eV of this program's on average (1.0% of their mean size), and 0.04 eV at worst."], "outcome": "The top is a saddle that was converged on DFT's forces, with a negative curvature along its mode. DFT relaxations from its two sides gave the structures before and after it. Those could stop at 0.05 eV/Å, so either may be a shelf and no true minimum.", "top_above_the_reactants_eV": {"covered": {"r²SCAN+rVV10": 3.05, "optB88-vdW": 2.99, "RPBE": 3.14}, "clean": {"rev-vdW-DF2": 1.13, "r²SCAN+rVV10": 1.29, "optB88-vdW": 1.06, "RPBE": 1.23}}, "top_above_the_products_eV": {"covered": {"r²SCAN+rVV10": 2.24, "optB88-vdW": 2.66, "RPBE": 2.58}, "clean": {"rev-vdW-DF2": 1.47, "r²SCAN+rVV10": 1.61, "optB88-vdW": 1.47, "RPBE": 1.37}}, "reaction_energy_eV": {"covered": {"rev-vdW-DF2": 0.54, "r²SCAN+rVV10": 0.81, "optB88-vdW": 0.34, "RPBE": 0.56, "range": "0.47 eV, 84% of their mean size (0.47 eV without RPBE)", "signs": "agree"}, "clean": {"rev-vdW-DF2": -0.34, "r²SCAN+rVV10": -0.32, "optB88-vdW": -0.41, "RPBE": -0.14}}, "rise_of_the_top_from_the_clean_face_eV": {"r²SCAN+rVV10": 1.71, "optB88-vdW": 2.01, "RPBE": 1.93, "signs": "agree"}, "rates": {"about": "By transition-state theory, at kT/h over the highest in free energy of the top and the two sides, with no tunnelling, diffusion or count of equivalent paths. Where two fragments meet, a constant is per site, and is to be multiplied by both coverages. The adsorbate's atoms vibrate harmonically on a rigid slab, with imaginary modes and those under 50 cm⁻¹ raised to that, which understates the entropy of what is loosely bound. They leave out the layer's own vibrations and the entropy of its arrangements.", "°C": [200, 300, 400], "forward": {"rev-vdW-DF2_zero_point_change_to_the_top_eV": -0.09, "rev-vdW-DF2_prefactor_over_the_top_at_300_°C_per_s": "8.4e+11", "log10_rate_constant_per_s": {"rev-vdW-DF2": [-17.2, -12.1, -8.5], "r²SCAN+rVV10": [-19.6, -14.1, -10.2], "optB88-vdW": [-18.9, -13.6, -9.8], "RPBE": [-20.5, -14.8, -10.9], "range": [3.3, 2.7, 2.4], "range_without_RPBE": [2.4, 2.0, 1.7]}}, "backward": {"rev-vdW-DF2_zero_point_change_to_the_top_eV": -0.08, "rev-vdW-DF2_prefactor_over_the_top_at_300_°C_per_s": "1.8e+13", "log10_rate_constant_per_s": {"rev-vdW-DF2": [-10.4, -6.2, -3.2], "r²SCAN+rVV10": [-9.8, -5.7, -2.8], "optB88-vdW": [-14.3, -9.4, -6.0], "RPBE": [-13.5, -8.7, -5.4], "range": [4.5, 3.7, 3.2], "range_without_RPBE": [4.5, 3.7, 3.2]}}}, "in_rev-vdW-DF2": {"apart": {"CHC*": "C to 2 Al and 1 Sc", "CH*": "C to 3 Al and 1 Sc", "C*": "C to 3 Al and 1 Sc"}, "along_the_path": {"before": {"eV_against_the_top_on_the_structures_mesh": -0.32, "parting_C1–C2_Å": 1.64, "bonded": "C to 2 Al and 2 Sc; C to 3 Al and 1 Sc"}, "top": {"eV_against_the_top_on_the_structures_mesh": 0.0, "parting_C1–C2_Å": 2.16, "bonded": "C to 3 Al and 2 Sc; C to 3 Al and 1 Sc"}, "after": {"eV_against_the_top_on_the_structures_mesh": -1.2, "parting_C1–C2_Å": 2.94, "bonded": "C to 3 Al and 2 Sc; C to 3 Al and 1 Sc"}}, "at_the_top": {"bonds_to_the_slab_Å": {"C1–Al(s)": [2.02, 2.24, 2.26], "C1–Sc(s)": [2.27, 2.55], "C2–Al(s)": [1.99, 2.03, 2.08], "C2–Sc(s)": [2.6]}, "own_bonds_Å": {"C2–H3": 1.12}, "bader_charge_e": -3.61, "bader_charges_e": {"C1": -1.92, "C2": -1.73, "H3": 0.04}, "work_function_eV": {"the_layer_alone": 4.39, "with_it": 4.91}, "wavenumbers_cm-1": "374i 313 334 382 466 593 672 778 2813", "to_the_nearest_spectators_Å": ["C1–N(l) 2.94", "C2–N(l) 3.04", "C2–N(l) 3.08"]}}, "doubts": ["Some of these results are doubtful; see the notes after them."], "notes_on_the_results": {"doubts": ["CHC*, with the layer, moves an atom of the slab by about 1.63 Å, so it doesn't simply lie on the face as that was cut.", "CH*, with the layer, moves an atom of the slab by about 1.47 Å, so it doesn't simply lie on the face as that was cut.", "In rev-vdW-DF2 1 of 4 starts of CH* didn't stay as they were. The lowest of those moved an atom of the surface by 1.8 Å, 0.05 eV above the given state.", "C*, with the layer, moves an atom of the slab by about 1.72 Å, so it doesn't simply lie on the face as that was cut.", "C* has an atom of C sunk below the slab's outer ones. Sites under a face weren't sought, so another face's or fragment's may have been missed.", "In rev-vdW-DF2 3 of 4 starts of C* didn't stay as they were. The lowest of those moved an atom of the surface by 2.0 Å, 1.15 eV below the given state, which may be short-lived.", "C* on the clean face has an atom of C sunk below the slab's outer ones, and lies 0.60 eV in rev-vdW-DF2 under its lowest pose without that. Sites under a face weren't sought, so another face's or fragment's may have been missed.", "The top, with the layer, moves an atom of the slab by about 1.56 Å, so it doesn't simply lie on the face as that was cut.", "The layer itself may not last. In rev-vdW-DF2 a structure of it in which one of the slab's atoms left its site lay 0.34 eV lower, and was set aside."]}, "run_times": ["a search for a fragment's layers with the learned potential PET-MAD (84 atoms): 2,096 s on 16 vCPUs (AMD EPYC).", "anneals by molecular dynamics, and relaxations with a learned potential, and not DFT (80 atoms): 84 s on one shared H100.", "relaxations with a learned potential, and not DFT (80 atoms): 1 s on one shared H100.", "rev-vdW-DF2 relaxation of a slab in our DFT code, 4 runs (80 atoms): 59 to 147 s each on 16 vCPUs (AMD EPYC).", "rev-vdW-DF2 single point on a slab in our DFT code, with a search for lower electronic states, 3 runs (80 to 83 atoms): 21 to 214 s each on 16 vCPUs (AMD EPYC, Intel Xeon).", "a search for a fragment's poses with the learned potential PET-MAD (67 atoms): 153 s on 16 vCPUs (AMD EPYC).", "a search for a step's saddles with the learned potential PET-MAD, 2 runs (67 to 83 atoms): 461 to 1,484 s each on 16 vCPUs (Intel Xeon).", "a search for a fragment's poses among spectators with the learned potential PET-MAD (83 atoms): 287 s on 16 vCPUs (AMD EPYC).", "rev-vdW-DF2 search for a saddle and its ends in our DFT code, with the learned potential PET-MAD choosing the steps (83 atoms): 343 s on 16 vCPUs (AMD EPYC).", "r²SCAN+rVV10 single point on a slab in our DFT code, with a search for lower electronic states, 2 runs (80 to 83 atoms): 118 to 221 s each on 16 vCPUs (AMD EPYC, Intel Xeon).", "optB88-vdW single point on a slab in our DFT code, with a search for lower electronic states, 2 runs (80 to 83 atoms): 38 to 82 s each on 16 vCPUs (AMD EPYC, Intel Xeon).", "RPBE single point on a slab in our DFT code, with a search for lower electronic states, 2 runs (80 to 83 atoms): 36 to 45 s each on 16 vCPUs (AMD EPYC, Intel Xeon).", "rev-vdW-DF2 force constants of an adsorbate by finite differences in our DFT code (83 atoms): 149 s on 16 vCPUs (AMD EPYC)."]}